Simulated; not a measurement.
{"title": "Electromigration barriers: the Si adatom on TiSi2(011)", "crystal": {"formula": "TiSi2", "structure": "C54", "space group": "Fddd (70)", "r²SCAN conventional cell's edges in Å, and its angles": [4.779, 8.228, 8.522, 90.0, 90.0, 90.0]}, "face": "A bare cut whose top atoms have shifted to the lowest form that was found within its own cell. The learned potentials PET-MAD and PET-OMat searched each of this plane's 3 cuts for such forms, and DFT relaxed their lowest few. Such a form can have a whole layer shifted, or atoms exchanged. Another cut was the lowest before that search, but in deeper slabs this form lies 0.05 J/m² (about 3% of the plane's surface energy) under it in r²SCAN. The lower one is richer in Si, so their order is that for a stoichiometric bulk's chemical potentials at 300 °C, and can reverse in a bulk that is short of Si. There was no search for a wider reconstruction. It has Si outermost. Those cuts are all between whole layers. A face with only part of its top layer wasn't among them, and can be lower.", "method": "Plane-wave PAW DFT, in a periodic slab of 80 atoms, 9.4 Å thick, with its lowest layers held, about 15 Å of vacuum and a dipole correction, at the perfect crystal's lattice at 0 K, with no spin–orbit coupling or zero-point energy. The learned potential PET-MAD proposed the starting structures, and gives none of the values. Structures and vibrations are r²SCAN's, without spin, with 0.25 eV of Gaussian smearing and k-points about 0.21 Å⁻¹ apart. Energies are single points on an interpolated mesh that is twice as fine, extrapolated from 0.15 eV of smearing to none, each with a search for lower electronic and magnetic states at 0.28 Å⁻¹. PBEsol and RPBE take those structures, scaled to their own volumes of the crystal. The smooth cutoff's middle is 360 eV in r²SCAN and 360 eV in the others. The vibrations of form 2, the saddle of hop 5, the saddle of hop 9, the saddle of hop 12 and the saddle of hop 13 were run separately, in 24 minutes on an H100, and aren't among its listed runs.", "lab_check": "This method missed its lab check. The main method differed from 11 measured barriers of a metal's own adatom, on faces of Al, Cu, Ir, Rh and W, by 22% on average (9 too high), and gave no value for 1 more. Our limit for passing is 20%. Vacancies, formation energies and compounds' faces are unchecked.", "our_tests": "In r²SCAN, on pure metals, larger slabs moved 47 defects' easiest barriers on average by 5% of their mean size (0.29 eV at most, and 8 by over 10%), their formation energies by 10% (0.22 eV, and 22), and 39 activation energies by 4% (0.28 eV, and 7). Denser k-points moved barriers and activation energies by under 1% on average, and δD's prefactor by up to twofold. Compounds' faces weren't tested so. A search can miss a lower form or route. ", "about": "As this defect travels it carries 1 Si atom with it. A migration barrier is the highest saddle of the lowest route found on which the defect advances without end, over the lowest form that has the same atoms, which needn't lie on that route. How much it carries depends on its number too, so the activation energy adds its formation energy, with atoms taken from or given to the bulk. That is an effective energy at 300 °C, with the chemical potentials that the bulk's single defects set at the exact composition. δD is its number per area in equilibrium, with its vibrations' entropy, times its diffusion coefficient and an atom's volume, on a terrace with no steps or thermal expansion. Neither δD nor the activation energy is given where it forms for under 0.15 eV in this slab, since a face with so cheap a defect wouldn't stay in this form. Rates are from classical harmonic transition-state theory, with the forms in equilibrium with each other, and are poor for barriers under about 0.15 eV. All methods use r²SCAN's vibrations of all the free atoms, in which any mode under 1.0 THz counts as that, but for a saddle's unstable one. Diffusion is that of a walk on the listed hops. A hop with no prefactor of its own takes that of r²SCAN's limiting one, and a form with no vibrations of its own takes the entropy of r²SCAN's lowest. The walk's count of parallel paths can be threefold off. The temperatures stand for a working chip, an accelerated test and the hottest step in making its wiring, at zero pressure. The current's force isn't calculated here. Lengths are in Å, volumes in Å³, charges in e and moments in μB. Bader charges are rough, and are left out where the program found their basins unstable. In r²SCAN the Si adatom on (011) rests at 0 K as Si vacancy and 2 × Si adatom, which is 0.43 eV lower, and its barrier counts from there.", "search": {"about": "The potential tried the extra atom's hops, alone and in exchange with a neighbour. The defect could have at most two further misplaced atoms or empty sites, within about 5 Å, and no deeper than 1.6 Å. That width left out its displaced neighbours. It sought no saddle over 7 eV. r²SCAN screened the likely hops by single points, and refined the lowest routes by climbing-image elastic bands.", "on the potential": {"forms": 19, "elastic bands": 619}, "in r²SCAN": {"single points": 44, "relaxations": 13, "elastic bands": 18}}, "supercell": [[9.5573, -5.9228, 0.0], [9.5573, 5.9228, 0.0], [0.0, 0.0, 24.0]], "top layers of the clean face, in r²SCAN": {"Si": {"mean Bader charge": -0.24}}, "forms, with energies over each method's lowest": [{"form": 1, "energy, eV": {"r²SCAN": 0.0, "PBEsol": 0.0, "RPBE": 0.0}, "in r²SCAN": {"parts": [{"part": "Si vacancy", "site's depth under the top": 0.0, "neighbours": {"Si": "1 at 1.99, 1 at 2.08, 1 at 2.19, 1 at 2.29, 1 at 2.32", "Ti": "1 at 2.77"}, "neighbours in the perfect cell": {"Si": "1 at 2.32, 1 at 2.33, 1 at 2.48", "Ti": "1 at 2.82"}, "neighbours' mean Bader charges": {"Si": -0.25}}, {"part": "Si adatom", "height over the top": -0.57, "straight beneath": "Si, 3.9 down", "neighbours": {"Si": "1 at 2.33, 1 at 2.37, 1 at 2.41", "Ti": "1 at 2.62, 1 at 2.66"}, "Bader charge": -0.34}, {"part": "Si adatom", "height over the top": 0.24, "straight beneath": "no atom", "neighbours": {"Si": "2 at 2.33, 1 at 2.48, 1 at 2.50"}, "Bader charge": -0.09}], "dumbbell": "Si and Si share Si's site, 2.37 Å apart.", "the parts' distances from each other": [2.19, 2.32, 2.33], "other atoms far off any site, with that distance": [["Si", 1.42]], "structure": {"elements, in order": "Si24Ti8Si33Ti16", "positions": [[9.5573, -5.2023, 6.5], [10.752, -2.2409, 6.5], [10.752, -4.098, 8.4235], [9.5573, -1.1366, 8.4235], [11.9466, -2.1369, 9.4596], [3.584, 0.8245, 9.4596], [4.7786, 0.7205, 6.5], [5.9733, 3.6819, 6.5], [5.9733, 1.8248, 8.4235], [14.3359, -1.1366, 8.4235], [7.1679, 3.7859, 9.4596], [8.3626, 0.8245, 9.4596], [9.5573, 0.7205, 6.5], [10.752, 3.6819, 6.5], [10.752, 1.8248, 8.4235], [9.5573, 4.7862, 8.4235], [11.9466, 3.7859, 9.4596], [13.1413, 0.8245, 9.4596], [14.3359, 0.7205, 6.5], [5.9733, -2.2409, 6.5], [15.5306, 1.8248, 8.4235], [4.7786, -1.1366, 8.4235], [7.1679, -2.1369, 9.4596], [8.3626, -5.0983, 9.4596], [13.1413, -3.1695, 7.4618], [11.9466, -0.2081, 7.4618], [8.3626, 2.7533, 7.4618], [16.7252, -0.2081, 7.4618], [13.1413, 2.7533, 7.4618], [2.3893, -0.2081, 7.4618], [8.3626, -3.1695, 7.4618], [7.1679, -0.2081, 7.4618], [13.1419, -1.0599, 11.4053], [11.9384, -4.0028, 11.3614], [9.516, -4.961, 12.4322], [10.7414, -2.0785, 12.5], [10.7793, -3.8268, 14.2827], [9.5601, -0.8784, 14.4055], [3.2829, 1.3431, 15.3778], [8.3321, 4.9005, 11.3961], [7.1911, 1.9066, 11.3935], [4.8461, 0.8657, 12.5014], [15.5657, -2.087, 12.52], [6.179, 2.0394, 14.3197], [14.2318, -0.939, 14.3279], [14.3445, -2.8563, 15.8926], [8.3549, 1.2017, 15.3235], [3.5954, -1.015, 11.4024], [11.9593, 1.9265, 11.393], [9.5568, 0.8935, 12.4068], [10.7561, 3.9038, 12.4472], [10.8664, 2.0887, 14.1295], [9.4751, 5.1244, 14.3802], [9.5389, 3.151, 15.8839], [13.1362, 1.2091, 15.2778], [8.3836, -1.0612, 11.3745], [7.1414, -3.9974, 11.431], [14.3218, 0.9572, 12.4539], [5.955, -1.969, 12.3257], [15.3476, 1.8748, 14.5671], [3.6371, -1.0358, 15.3333], [2.4426, -2.8713, 16.142], [8.2471, -4.6943, 15.3358], [5.8234, -1.6909, 14.6893], [9.5097, -2.8405, 15.9642], [10.7648, -0.1066, 10.4245], [9.5564, -3.0774, 10.4335], [13.1434, -3.0125, 13.3284], [2.3253, 0.0379, 13.3337], [15.5228, -0.1018, 10.444], [4.7903, 2.8312, 10.4673], [8.4249, 2.9989, 13.3333], [7.2689, -0.0279, 13.3626], [1.1811, -0.1032, 10.4385], [9.5599, 2.8583, 10.4429], [13.1409, 3.0712, 13.3852], [11.9348, -0.0468, 13.3879], [5.9809, -0.0934, 10.4192], [14.3217, 2.8481, 10.4379], [8.296, -2.9025, 13.4101], [16.6816, 0.0105, 13.4218]]}}}, {"form": 2, "energy, eV": {"r²SCAN": 0.43, "PBEsol": 0.1, "RPBE": 0.23}, "in r²SCAN": {"parts": [{"part": "Si adatom", "height over the top": -0.5, "straight beneath": "Si, 5.9 down", "neighbours": {"Si": "1 at 2.45, 1 at 2.48, 1 at 2.60, 2 at 2.85, 1 at 3.08", "Ti": "1 at 2.62, 1 at 2.69"}}], "its vibrations' entropy over form 1's, in k": 1.9}}, {"form": 3, "energy, eV": {"r²SCAN": 0.53, "PBEsol": 0.38, "RPBE": 0.32}, "in r²SCAN": {"parts": [{"part": "Si vacancy", "site's depth under the top": 0.6}, {"part": "Si adatom", "height over the top": -0.54, "straight beneath": "Si, 5.9 down", "neighbours": {"Si": "1 at 2.45, 1 at 2.48, 1 at 2.52, 1 at 2.70, 1 at 3.02", "Ti": "1 at 2.62, 1 at 2.70"}}, {"part": "Si adatom", "height over the top": 0.05, "straight beneath": "no atom", "neighbours": {"Si": "1 at 2.40, 1 at 2.42, 1 at 2.44, 1 at 2.50", "Ti": "1 at 2.93"}}], "dumbbell": "Si and Si share Si's site, 3.60 Å apart. Si and Si share Si's site, 3.60 Å apart.", "the parts' distances from each other": [4.45, 2.68, 3.6]}}, {"form": 4, "energy, eV": {"r²SCAN": 0.58, "PBEsol": 0.29, "RPBE": 0.38}, "in r²SCAN": {"parts": [{"part": "Si vacancy", "site's depth under the top": 0.0}, {"part": "Si adatom", "straight beneath": "Si, 5.9 down", "neighbours": {"Si": "1 at 2.36, 1 at 2.49, 1 at 2.67, 1 at 2.90", "Ti": "1 at 2.66, 1 at 2.68"}}, {"part": "Si adatom", "height over the top": 0.12, "straight beneath": "Ti, 5.6 down", "neighbours": {"Si": "1 at 2.43, 2 at 2.44, 1 at 2.57", "Ti": "1 at 2.88"}}], "the parts' distances from each other": [2.56, 3.07, 3.94]}}, {"form": 5, "energy, eV": {"r²SCAN": 0.7, "PBEsol": 0.61, "RPBE": 0.49}, "in r²SCAN": {"parts": [{"part": "Si adatom", "height over the top": 0.15, "straight beneath": "no atom", "neighbours": {"Si": "1 at 2.43, 1 at 2.45, 1 at 2.50, 1 at 2.64, 1 at 2.87", "Ti": "1 at 3.00"}}]}}, {"form": 6, "energy, eV": {"r²SCAN": 0.76, "PBEsol": 0.61, "RPBE": 0.62}, "in r²SCAN": {"parts": [{"part": "Si adatom", "height over the top": -0.6, "straight beneath": "Si, 5.8 down", "neighbours": {"Si": "1 at 2.33, 1 at 2.51, 1 at 2.61, 1 at 2.69", "Ti": "2 at 2.60"}}], "other atoms far off any site, with that distance": [["Si", 1.48], ["Si", 0.64]]}}, {"form": 7, "energy, eV": {"r²SCAN": 0.78, "PBEsol": 0.56, "RPBE": 0.58}, "in r²SCAN": {"parts": [{"part": "Si vacancy", "site's depth under the top": 0.0}, {"part": "Si adatom", "height over the top": -0.93, "straight beneath": "no atom", "neighbours": {"Si": "1 at 2.30, 1 at 2.32, 1 at 2.63", "Ti": "1 at 2.56, 1 at 2.65"}}, {"part": "Si adatom", "height over the top": 0.14, "straight beneath": "Ti, 5.6 down", "neighbours": {"Si": "1 at 2.40, 1 at 2.42, 1 at 2.48, 1 at 2.57", "Ti": "1 at 2.96"}}], "the parts' distances from each other": [2.18, 3.04, 3.92]}}, {"form": 8, "energy, eV": {"r²SCAN": 0.84, "PBEsol": 0.76, "RPBE": 0.7}, "in r²SCAN": {"parts": [{"part": "Si vacancy", "site's depth under the top": 0.0}, {"part": "Si adatom", "height over the top": -0.55, "straight beneath": "Si, 3.9 down", "neighbours": {"Si": "1 at 2.33, 1 at 2.38", "Ti": "1 at 2.58, 1 at 2.64"}}, {"part": "Si adatom", "height over the top": 0.17, "straight beneath": "Ti, 5.6 down", "neighbours": {"Si": "1 at 2.43, 2 at 2.47, 1 at 2.51", "Ti": "1 at 2.99"}}], "dumbbell": "Si and Si share Si's site, 2.38 Å apart.", "the parts' distances from each other": [2.11, 3.02, 5.07], "other atoms far off any site, with that distance": [["Si", 1.33]]}}, {"form": 9, "energy, eV": {"r²SCAN": 0.9, "PBEsol": 0.65, "RPBE": 0.67}, "in r²SCAN": {"parts": [{"part": "Si vacancy", "site's depth under the top": 0.0}, {"part": "Si adatom", "height over the top": -0.28, "straight beneath": "Si, 6.2 down", "neighbours": {"Si": "1 at 2.44, 1 at 2.49, 1 at 2.51", "Ti": "1 at 2.68, 1 at 2.99"}}, {"part": "Si adatom", "height over the top": 0.23, "straight beneath": "no atom", "neighbours": {"Si": "1 at 2.38, 1 at 2.44, 1 at 2.50, 1 at 2.53"}}], "the parts' distances from each other": [2.38, 2.79, 4.61]}}, {"form": 10, "energy, eV": {"r²SCAN": 0.92, "PBEsol": 0.89, "RPBE": 0.79}, "in r²SCAN": {"parts": [{"part": "Si adatom", "height over the top": -1.32, "straight beneath": "Si, 2.3 down", "neighbours": {"Si": "2 at 2.35, 1 at 2.36, 1 at 2.76", "Ti": "1 at 2.49, 1 at 2.85, 1 at 2.91"}}], "dumbbell": "Si and Si share Si's site, 2.36 Å apart.", "other atoms far off any site, with that distance": [["Si", 1.29], ["Si", 0.61]]}}, {"form": 11, "energy, eV": {"r²SCAN": 0.99, "PBEsol": 0.87, "RPBE": 0.79}, "in r²SCAN": {"parts": [{"part": "Si adatom", "height over the top": -1.17, "straight beneath": "Si, 2.4 down", "neighbours": {"Si": "1 at 2.31, 1 at 2.43, 1 at 2.48, 1 at 2.49", "Ti": "1 at 2.58, 1 at 2.64"}}], "other atoms far off any site, with that distance": [["Si", 1.0]]}}], "hops, with energies likewise": [{"hop": 1, "from form": 7, "to form": 4, "moves": ["Si goes 0.73 Å"], "saddle, eV": {"r²SCAN": 0.78, "PBEsol": 0.54, "RPBE": 0.58}}, {"hop": 2, "from form": 6, "to form": 2, "moves": ["Si goes 1.46 Å, from off the sites to Si's site"], "saddle, eV": {"r²SCAN": 0.89, "PBEsol": 0.62, "RPBE": 0.68}}, {"hop": 3, "from form": 7, "to form": 8, "moves": ["Si goes 1.57 Å, from Si's site to off the sites"], "saddle, eV": {"r²SCAN": 0.94, "PBEsol": 0.83, "RPBE": 0.78}}, {"hop": 4, "from form": 3, "to form": 4, "moves": ["Si goes 2.05 Å, from Si's site to Si's site"], "saddle, eV": {"r²SCAN": 0.95, "PBEsol": 0.71, "RPBE": 0.69}}, {"hop": 5, "from form": 10, "to form": 6, "moves": ["Si goes 1.64 Å"], "saddle, eV": {"r²SCAN": 0.99, "PBEsol": 0.86, "RPBE": 0.83}, "r²SCAN Vineyard prefactor from form 1, THz": 59.0}, {"hop": 6, "from form": 11, "to form": 2, "moves": ["Si goes 1.11 Å"], "saddle, eV": {"r²SCAN": 1.01, "PBEsol": 0.78, "RPBE": 0.78}}, {"hop": 7, "from form": 2, "to form": 10, "moves": ["Si goes 1.44 Å", "Si goes 1.37 Å, from Si's site to off the sites"], "r²SCAN Vineyard prefactor from form 1, THz": 110.0}, {"hop": 8, "from form": 8, "to form": 9, "moves": ["Si goes 1.59 Å", "Si goes 1.25 Å, from off the sites to Si's site"], "saddle, eV": {"r²SCAN": 1.14, "PBEsol": 0.78, "RPBE": 0.87}}, {"hop": 9, "from form": 2, "to form": 3, "moves": ["Si goes 2.53 Å, from Si's site to off the sites"], "saddle, eV": {"r²SCAN": 1.14, "RPBE": 0.83}, "r²SCAN Vineyard prefactor from form 1, THz": 41.0}, {"hop": 10, "from form": 5, "to form": 2, "moves": ["Si goes 2.82 Å"], "saddle, eV": {"r²SCAN": 1.25, "RPBE": 1.0}, "r²SCAN Vineyard prefactor from form 1, THz": 79.0}, {"hop": 11, "from form": 5, "to form": 9, "moves": ["Si goes 2.46 Å, from Si's site to off the sites"], "r²SCAN Vineyard prefactor from form 1, THz": 87.0}, {"hop": 12, "from form": 5, "to form": 3, "moves": ["Si goes 2.51 Å, from Si's site to off the sites", "Si goes 2.32 Å, from Si's site to Si's site"], "saddle, eV": {"r²SCAN": 1.31, "PBEsol": 1.27, "RPBE": 1.06}, "r²SCAN Vineyard prefactor from form 1, THz": 11.0}, {"hop": 13, "from form": 5, "to form": 11, "moves": ["Si goes 1.76 Å, from Si's site to off the sites", "Si goes 1.51 Å"], "saddle, eV": {"r²SCAN": 1.41, "PBEsol": 1.36, "RPBE": 1.17}, "r²SCAN Vineyard prefactor from form 1, THz": 330.0}], "directions": {"along [-100]": {"the hops in one period of r²SCAN's route, each in some orientation and sense": [7, 5, 2], "limiting hop": {"r²SCAN": 7, "PBEsol": 7, "RPBE": 7}, "form 1 isn't on this route, whose barrier from its own lowest form is, in eV": {"r²SCAN": 0.67, "PBEsol": 0.81, "RPBE": 0.66}, "limiting saddle, in r²SCAN": {"moving atoms": [{"element": "Si", "off the straight line": 0.18, "neighbours": {"Si": "1 at 2.33, 1 at 2.37, 1 at 2.50, 1 at 2.55", "Ti": "1 at 2.52, 1 at 2.57"}, "Bader charge": -0.4}, {"element": "Si", "off the straight line": 0.13, "neighbours": {"Si": "1 at 2.37, 1 at 2.44, 1 at 2.52, 1 at 2.87", "Ti": "1 at 2.55, 1 at 2.59"}}], "structure": {"elements, in order": "Si24Ti8Si33Ti16", "positions": [[9.5573, -5.2023, 6.5], [10.752, -2.2409, 6.5], [10.752, -4.098, 8.4235], [9.5573, -1.1366, 8.4235], [11.9466, -2.1369, 9.4596], [3.584, 0.8245, 9.4596], [4.7786, 0.7205, 6.5], [5.9733, 3.6819, 6.5], [5.9733, 1.8248, 8.4235], [14.3359, -1.1366, 8.4235], [7.1679, 3.7859, 9.4596], [8.3626, 0.8245, 9.4596], [9.5573, 0.7205, 6.5], [10.752, 3.6819, 6.5], [10.752, 1.8248, 8.4235], [9.5573, 4.7862, 8.4235], [11.9466, 3.7859, 9.4596], [13.1413, 0.8245, 9.4596], [14.3359, 0.7205, 6.5], [5.9733, -2.2409, 6.5], [15.5306, 1.8248, 8.4235], [4.7786, -1.1366, 8.4235], [7.1679, -2.1369, 9.4596], [8.3626, -5.0983, 9.4596], [13.1413, -3.1695, 7.4618], [11.9466, -0.2081, 7.4618], [8.3626, 2.7533, 7.4618], [16.7252, -0.2081, 7.4618], [13.1413, 2.7533, 7.4618], [2.3893, -0.2081, 7.4618], [8.3626, -3.1695, 7.4618], [7.1679, -0.2081, 7.4618], [13.1336, -1.0614, 11.3872], [11.9502, -4.009, 11.3837], [9.549, -4.9901, 12.472], [10.7429, -2.0679, 12.5054], [10.8534, -3.7948, 14.3198], [9.5223, -0.8672, 14.3639], [3.3524, 1.3108, 15.4337], [8.3542, 4.8958, 11.3897], [7.1719, 1.9153, 11.3747], [4.7913, 0.8845, 12.5031], [15.5327, -2.0752, 12.5021], [6.0728, 2.0787, 14.2722], [14.2233, -0.8623, 14.3778], [14.3249, -2.8168, 15.9055], [8.1681, 1.2519, 15.3164], [3.5769, -1.0312, 11.3973], [11.9609, 1.9241, 11.397], [9.5875, 0.9265, 12.4537], [10.7709, 3.8658, 12.4924], [10.8656, 2.0902, 14.2598], [9.4854, 5.0054, 14.4234], [9.5193, 3.0428, 15.9138], [12.889, 1.1772, 15.3576], [8.3815, -1.0459, 11.3772], [7.1544, -4.0209, 11.4127], [14.3101, 0.9449, 12.3957], [5.9888, -2.0219, 12.3294], [15.4172, 1.7685, 14.4755], [4.3166, -0.8311, 14.7571], [4.5294, -2.9068, 16.1636], [8.4239, -4.7511, 15.2207], [6.4267, -1.9102, 14.7835], [9.5119, -2.8295, 15.9664], [10.7539, -0.1067, 10.4355], [9.5593, -3.0795, 10.4435], [13.1354, -2.9502, 13.349], [2.3492, 0.0083, 13.3729], [15.5297, -0.1069, 10.4286], [4.7796, 2.8491, 10.4442], [8.366, 2.9854, 13.3288], [7.2071, 0.0107, 13.35], [1.1825, -0.1082, 10.4493], [9.5602, 2.8593, 10.4466], [13.1765, 3.0071, 13.3904], [11.9351, -0.025, 13.3523], [5.9642, -0.1033, 10.4376], [14.3254, 2.8518, 10.4263], [8.3062, -2.9292, 13.3602], [16.7025, -0.035, 13.4049]]}}}, "across [-100]": {"the hops in one period of r²SCAN's route, each in some orientation and sense": [11, 8, 3, 1, 4, 9, 10], "limiting hop": {"r²SCAN": 11, "PBEsol": 11, "RPBE": 11}, "form 1 isn't on this route, whose barrier from its own lowest form is, in eV": {"r²SCAN": 0.85, "PBEsol": 1.0, "RPBE": 0.81}, "limiting saddle, in r²SCAN": {"moving atoms": [{"element": "Si", "off the straight line": 0.29, "neighbours": {"Si": "1 at 2.33, 1 at 2.37, 1 at 3.00", "Ti": "1 at 2.63"}, "Bader charge": -0.12}], "structure": {"elements, in order": "Si24Ti8Si33Ti16", "positions": [[9.5573, -5.2023, 6.5], [10.752, -2.2409, 6.5], [10.752, -4.098, 8.4235], [9.5573, -1.1366, 8.4235], [11.9466, -2.1369, 9.4596], [3.584, 0.8245, 9.4596], [4.7786, 0.7205, 6.5], [5.9733, 3.6819, 6.5], [5.9733, 1.8248, 8.4235], [14.3359, -1.1366, 8.4235], [7.1679, 3.7859, 9.4596], [8.3626, 0.8245, 9.4596], [9.5573, 0.7205, 6.5], [10.752, 3.6819, 6.5], [10.752, 1.8248, 8.4235], [9.5573, 4.7862, 8.4235], [11.9466, 3.7859, 9.4596], [13.1413, 0.8245, 9.4596], [14.3359, 0.7205, 6.5], [5.9733, -2.2409, 6.5], [15.5306, 1.8248, 8.4235], [4.7786, -1.1366, 8.4235], [7.1679, -2.1369, 9.4596], [8.3626, -5.0983, 9.4596], [13.1413, -3.1695, 7.4618], [11.9466, -0.2081, 7.4618], [8.3626, 2.7533, 7.4618], [16.7252, -0.2081, 7.4618], [13.1413, 2.7533, 7.4618], [2.3893, -0.2081, 7.4618], [8.3626, -3.1695, 7.4618], [7.1679, -0.2081, 7.4618], [13.1441, -1.0374, 11.4163], [11.9392, -4.0002, 11.3856], [9.5649, -5.0146, 12.4441], [10.7478, -2.0446, 12.4947], [10.7245, -3.7994, 14.2637], [9.5367, -0.8239, 14.3476], [8.592, -2.4037, 15.8399], [3.3386, 1.2115, 15.3603], [8.3545, 4.8918, 11.4], [7.1709, 1.9092, 11.3992], [4.7884, 0.9113, 12.4528], [15.5227, -2.0545, 12.5429], [6.0929, 2.0773, 14.2793], [14.2642, -0.8994, 14.4412], [14.3039, -2.9104, 15.9365], [8.2057, 1.1969, 15.2807], [3.5887, -1.0402, 11.3697], [11.9657, 1.8971, 11.3932], [9.58, 0.9398, 12.4645], [10.7808, 3.8505, 12.4664], [10.881, 2.1061, 14.3042], [9.5646, 5.0028, 14.3657], [9.484, 2.9977, 15.9566], [13.0197, 1.2649, 15.2866], [8.3697, -1.0168, 11.374], [7.1694, -4.0315, 11.3762], [14.3786, 0.9288, 12.5011], [5.9654, -2.0631, 12.4581], [15.7266, 2.1402, 14.3362], [4.6585, -0.827, 14.4177], [4.7431, -2.8265, 15.9033], [8.4827, -4.67, 15.3145], [1.1876, 0.3549, 16.0298], [10.7479, -0.0972, 10.4285], [9.5561, -3.0724, 10.4444], [13.0954, -2.9663, 13.3856], [2.3796, -0.0132, 13.3436], [15.5241, -0.1175, 10.4505], [4.7809, 2.8591, 10.4543], [8.3721, 2.9901, 13.346], [7.1463, -0.0558, 13.4032], [1.1925, -0.1082, 10.4153], [9.5619, 2.8555, 10.4451], [13.1559, 3.0029, 13.334], [11.9493, -0.018, 13.4048], [5.9725, -0.1054, 10.4291], [14.3351, 2.8468, 10.4313], [8.373, -2.9074, 13.2636], [16.7507, -0.0098, 13.4653]]}}}}, "for reference, copper's adatom on (111), calculated alike": {"migration barrier, eV": {"r²SCAN": 0.05, "PBEsol": 0.05, "RPBE": 0.05}, "activation energy, with its formation, eV": {"r²SCAN": 0.94, "PBEsol": 0.99, "RPBE": 0.75}}, "doubts": ["Some of these results are doubtful; see the notes after them."], "notes_on_the_results": {"doubts": ["The potential's search left paths untried or unsettled that might be lower.", "In r²SCAN the Si adatom on (011) forms for under 0.15 eV, so in equilibrium this face wouldn't stay in this form.", "In r²SCAN the Ti adatom on (011) forms for under 0.15 eV, so in equilibrium this face wouldn't stay in this form."]}, "run_times": ["r²SCAN relaxation of the crystal, and its stresses in each functional, in the DFT code (6 atoms): 114 s on 16 vCPUs (AMD EPYC).", "r²SCAN relaxation of the clean face in the DFT code (20 atoms): 14 s on 16 vCPUs (Intel Xeon 6975P-C).", "r²SCAN relaxation, 10 runs (80 to 81 atoms): 34 to 192 s each on 16 vCPUs (AMD EPYC, AMD EPYC 9755, Intel Xeon).", "r²SCAN single point, with a search for lower electronic states, in the DFT code (80 atoms): 513 s on 16 vCPUs (Intel Xeon).", "PBEsol single point, with a search for lower electronic states, in the DFT code, 25 runs (80 to 81 atoms): 13 to 30 s each on one H100.", "RPBE single point, with a search for lower electronic states, in the DFT code, 25 runs (80 to 81 atoms): 13 to 26 s each on one H100.", "r²SCAN vibrations in the DFT code (80 atoms): 66 s on one H100.", "search for forms and paths on a learned potential (81 atoms): 4,612 s on 16 vCPUs (AMD EPYC).", "r²SCAN single points on proposed structures in the DFT code, 8 runs (81 atoms): 40 to 287 s each on 16 vCPUs (AMD EPYC, Intel Xeon).", "r²SCAN climbing-image elastic band in the DFT code, 11 runs (81 atoms): 274 to 3,561 s each on 16 vCPUs (AMD EPYC, Intel Xeon).", "r²SCAN relaxation, 4 runs (81 atoms): 11 to 20 s each on one H100.", "r²SCAN climbing-image elastic band in the DFT code, 7 runs (81 atoms): 20 to 44 s each on one H100.", "r²SCAN single point, with a search for lower electronic states, in the DFT code, 24 runs (81 atoms): 17 to 34 s each on one H100.", "r²SCAN vibrations, for some of the atoms, in the DFT code, 16 runs (81 atoms): 60 to 87 s each on one H100."]}